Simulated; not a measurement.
{"formula": "Sc12AgIn3", "space_group": "P4/mmm", "property": "electric field gradients and quadrupole couplings", "method": {"name": "r²SCAN", "program": "dft", "known_error": "In our tests on 74 crystals, none a known magnet or with a U, 83 quadrupole couplings lay typically 10% from the measured ones, but small ones can be far off, and in four salts with nearly degenerate d orbitals Fe's Mössbauer splittings were mostly 1.6 to 3 times too large."}, "notes": ["The gradients are for atoms at rest. Vzz is the tensor's principal value of largest size. A coupling is the size of eQVzz/h, for the isotope's tabulated quadrupole moment Q (Stone, IAEA, INDC(NDS)-0833, 2021). A site's number counts its element's sites in the structure's order.", "Spin–orbit coupling is left out, which can move the gradients at and beside In. In our tests it moved some heavy elements' by next to nothing, and Bi's in Bi₂Se₃ by over half.", "The gradients are those of the magnetic state, whose order, uneven filling of the orbitals or slight distortion can give a site a gradient or an asymmetry that the structure's symmetry forbids. Where it makes a site's atoms differ, the largest is given. An NQR line leaves out the hyperfine field of that order, which would split it.", "The remaining notes are on the crystal's structure and ground state.", "r²SCAN can give a metal moments that are too large, or that the real one lacks, and can choose the wrong order."], "caution": "Some of these results are doubtful; see the notes after them.", "values": {"sites": {"Sc1": {"Vzz_1e21_V_per_m2": 1.54, "asymmetry": 0.0, "isotope": "45Sc", "quadrupole_coupling_size_MHz": 8.19, "highest_NQR_line_MHz": 1.75}, "Sc2": {"Vzz_1e21_V_per_m2": -1.55, "asymmetry": 0.0, "isotope": "45Sc", "quadrupole_coupling_size_MHz": 8.26, "highest_NQR_line_MHz": 1.77}, "Sc3": {"Vzz_1e21_V_per_m2": -1.31, "asymmetry": 0.0, "isotope": "45Sc", "quadrupole_coupling_size_MHz": 6.97, "highest_NQR_line_MHz": 1.49}, "Sc4": {"Vzz_1e21_V_per_m2": -0.34, "asymmetry": 0.46, "isotope": "45Sc", "quadrupole_coupling_size_MHz": 1.8, "highest_NQR_line_MHz": 0.378}, "Sc5": {"Vzz_1e21_V_per_m2": -1.44, "asymmetry": 0.12, "isotope": "45Sc", "quadrupole_coupling_size_MHz": 7.66, "highest_NQR_line_MHz": 1.64}, "Ag": {"Vzz_1e21_V_per_m2": 1.85, "asymmetry": 0.0}, "In1": {"Vzz_1e21_V_per_m2": -0.05, "asymmetry": 0.0, "Vzz_axis": "along c", "isotope": "115In", "quadrupole_coupling_size_MHz": 0.979, "highest_NQR_line_MHz": 0.163}, "In2": {"Vzz_1e21_V_per_m2": -0.06, "asymmetry": 0.0, "Vzz_axis": "along c", "isotope": "115In", "quadrupole_coupling_size_MHz": 1.08, "highest_NQR_line_MHz": 0.18}}}, "structure": {"cell": {"a": 4.515, "c": 17.916}, "sites": [["Sc", "1a", 0, 0, 0], ["Sc", "1b", 0, 0, 0.5], ["Sc", "2g", 0, 0, 0.2459], ["Sc", "4i", 0, 0.5, 0.1207], ["Sc", "4i", 0, 0.5, 0.3736], ["Ag", "1c", 0.5, 0.5, 0], ["In", "1d", 0.5, 0.5, 0.5], ["In", "2h", 0.5, 0.5, 0.2465]], "relaxed_in": "r²SCAN", "starting_structure": "a calculated one from the Alexandria database"}, "ground_state": {"method": "r²SCAN", "program": "dft", "energy_above_hull_meV_per_atom": 46, "magnetic_order": "ferromagnetic", "kind_of_order_is_decided_in_this_method": false}, "notes_on_the_results": {"notes": ["By Löwdin's projections, In1's p orbital along the axis of Vzz holds 1.02 electrons, and the two across it 1.01 each on average; In2's p orbital along the axis of Vzz holds 1.04 electrons, and the two across it 1.02 each on average. These counts move charge from anions to cations, so they compare only between sites with like neighbours, and to about 0.03 electron. In our tests an imbalance of under 0.2 electron followed the gradient poorly.", "At Sc1, Sc2, Sc3, Sc4, Sc5 and Ag, a coarser mesh of k-points may change the gradient by up to a quarter, or by 0.04 × 10²¹ V/m² where it is small.", "The remaining notes are on the crystal's structure and ground state.", "The magnetic order is undecided, since the lowest states are too close to rank with confidence."]}, "run_times": {"this_property": ["r²SCAN single point with electric field gradients, 2 runs (16 atoms, spin-polarised): 46 s (256 k-points) and 93 s (512 k-points) on 16 vCPUs (AMD EPYC).", "r²SCAN single point (16 atoms, 576 k-points, spin-polarised): 2.0 min on 16 vCPUs (AMD EPYC).", "Together these used 70 vCPU-minutes."]}}